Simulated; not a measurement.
{"formula": "La11Y5O24", "space_group": "C2", "property": "piezoelectric response", "method": {"name": "r²SCAN, from the Berry phases and stresses of strained cells, the Born charges and the vibrations at Γ, at 0 K", "program": "dft", "known_error": "In our tests of r²SCAN on three crystals like wurtzite, d₃₃ was 2 to 20% from the measured one, and a soft crystal's coefficients, or those whose electrons' and atoms' parts largely cancel, can be much further off."}, "notes": ["The coefficients are the independent ones of one domain, in Voigt's notation, with x along a and y in the plane of a and b. e is for a held strain, and d for a free crystal. Both change sign in the inverted crystal.", "The remaining notes are on the crystal's structure and ground state.", "The gap in r²SCAN is typically 20 to 30% too narrow, by our tests."], "caution": "Some of these results are doubtful; see the notes after them.", "values": {"largest_longitudinal_e_C_per_m2": 0.1, "largest_longitudinal_d_pC_per_N": 0.6, "largest_shear_d_pC_per_N": 1.2, "size_of_hydrostatic_d_pC_per_N": 0.6, "largest_longitudinal_g_mV_m_per_N": 4.5, "largest_thickness_coupling_k2_percent": 0.0, "largest_shear_thickness_coupling_k2_percent": 0.1, "largest_clamped_film_e31f_C_per_m2": 0.05, "largest_harvesting_figure_GPa": 0.02, "e_C_per_m2": {"e14": 0.02, "e16": 0.01, "e21": 0.05, "e22": 0.08, "e23": 0.08, "e25": 0.01, "e34": 0.07, "e36": -0.01}, "d_pC_per_N": {"d14": 0.3, "d16": 0.2, "d21": 0.0, "d22": 0.4, "d23": 0.2, "d25": 0.3, "d34": 1.2, "d36": -0.1}, "elastic_constants_GPa": {"C11": 189, "C12": 96.3, "C13": 85.8, "C22": 175, "C23": 99.4, "C33": 193, "C44": 55.1, "C55": 39.8, "C66": 50.1, "C15": 0.5, "C25": 0.2, "C35": 0.5, "C46": -0.4}}, "structure": {"cell": {"a": 15.718, "b": 11.13, "c": 11.132, "beta": 134.73}, "sites": [["La", "2a", 0, 0, 0], ["La", "2a", 0, 0.4984, 0], ["La", "2b", 0, 0.937, 0.5], ["La", "4c", 0.2164, 0.4661, 0.4687], ["La", "4c", 0.22, 0.9683, 0.9707], ["La", "4c", 0.2474, 0.7151, 0.7157], ["La", "4c", 0.2494, 0.2198, 0.779], ["Y", "2b", 0, 0.4321, 0.5], ["Y", "4c", 0.0005, 0.2191, 0.7487], ["Y", "4c", 0.0018, 0.7154, 0.7498], ["O", "4c", 0.0895, 0.5838, 0.4798], ["O", "4c", 0.0953, 0.8442, 0.9792], ["O", "4c", 0.0965, 0.0921, 0.7115], ["O", "4c", 0.0962, 0.3439, 0.2123], ["O", "4c", 0.1237, 0.3587, 0.7713], ["O", "4c", 0.1267, 0.0831, 0.2828], ["O", "4c", 0.1263, 0.8492, 0.4712], ["O", "4c", 0.1269, 0.5836, 0.974], ["O", "4c", 0.1284, 0.3151, 0.5094], ["O", "4c", 0.1344, 0.1244, 0.0101], ["O", "4c", 0.1348, 0.6225, 0.2612], ["O", "4c", 0.1353, 0.8141, 0.7584]], "relaxed_in": "r²SCAN", "starting_structure": "a guess, made by putting other elements into another crystal's structure, and relaxing or resizing it with learned potentials"}, "ground_state": {"method": "r²SCAN", "program": "dft", "energy_above_hull_meV_per_atom": 26, "magnetic_order": "none"}, "notes_on_the_results": {"notes": ["The longitudinal e is largest in size along (x, y, z) = (0.11, 0.74, 0.66), at +0.10 C/m². Of that, −0.02 comes from the electrons with the atoms held, and +0.12 from the atoms' shifts, to which the vibration at 268 cm⁻¹ (91% O, by kinetic energy) gives +0.08.", "A plate's most nearly longitudinal thickness vibration has a coupling k² of under 0.1%, however the plate is cut. A shear thickness vibration's k² is up to 0.1%, with the normal along (x, y, z) = (0.11, 0.00, 0.99). Its motion is along (x, y, z) = (0.00, 1.00, 0.00), with an e of 0.07 C/m² in size and a stiffness at zero field of 55.0 GPa. The static permittivity along that normal is 16.2.", "In a film that its substrate holds in the plane, the transverse coefficient e₃₁,f, which is the charge on its faces for a stretch in the plane, is up to 0.05 C/m² in size, with the film's normal along (x, y, z) = (0.32, 0.50, 0.81). With that normal, e₃₁,f is −0.05 C/m² for a stretch along (x, y, z) = (0.32, 0.74, −0.59), against −0.01 for one across that. Of the −0.05, +0.01 comes from the electrons with the atoms held, and −0.06 from the atoms' shifts, to which the vibration at 292 cm⁻¹ (90% O, by kinetic energy) gives −0.10. The harvesting figure e₃₁,f²/ε is under 0.1 GPa.", "In size, the largest longitudinal d is 0.6 pC/N, along (x, y, z) = (0.14, 0.67, 0.73). The largest voltage coefficient g of a plate with electrodes on its faces, which is d over the free crystal's permittivity, both along its normal, is 4.5 mV m/N, along (x, y, z) = (0.14, 0.67, 0.73). The largest shear coefficient of any cut is 1.2 pC/N in size, with the field along (x, y, z) = (0.10, 0.00, 0.99), and the shear in a plane that contains the field. The hydrostatic coefficient, which is the polarisation that an equal pressure on all sides gives, is 0.6 pC/N in size. For a field along the polar axis, in whichever sense gives the larger result, the least of the three principal strain coefficients is −0.1 pC/N. That is no further from zero than its error of 0.8 pC/N, so its sign isn't settled."]}, "run_times": {"this_property": ["r²SCAN DFPT Γ-point phonons, permittivity and Born charges with their ground state (40 atoms, 16 k-points, further k-points of its own for the field's response): 8.0 min on 16 vCPUs (Intel Xeon).", "r²SCAN single point with Berry-phase polarisation, 9 runs (40 atoms, 3×3×3 k-mesh): 17 to 51 s each on 16 vCPUs, summing to 5.0 min.", "Together these used 3.5 vCPU-hours."]}}